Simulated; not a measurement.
{"formula": "Zn4In2Ga5", "space_group": "C2/m", "property": "Bader charges", "method": {"name": "r²SCAN, with Bader's analysis of the density", "program": "our DFT code", "known_error": "In our tests on over 100 crystals, our DFT code's and VASP's mean charges of an element differed by 0.01 e in the median, and by about 0.3 e at most, in perchlorates, where our DFT code's match a calculation with all the electrons."}, "notes": ["A Bader charge is not an oxidation state: in a salt it's usually smaller, and in an alloy it also counts how the atoms share the space.", "Our own script averages the atoms' charges, and gives any maximum of the density on a bond between two like atoms of a non-metal or metalloid to those atoms.", "Electrons between the atoms, as in an electride, count as an atom's unless the density has a maximum there."], "caution": "The crystal's structure or ground state is in some doubt; see the notes after the results.", "values": {"mean_charges_e": {"Zn": -0.06, "In": 0.22, "Ga": -0.04}, "mean_basin_volumes_Å3": {"Zn": 16.2, "In": 23.6, "Ga": 19.3}}, "structure": {"cell": {"a": 8.956, "b": 10.105, "c": 6.23, "beta": 132.27}, "sites": [["Zn", "8j", 0.1894, 0.2217, 0.1314], ["In", "4i", 0.2012, 0, 0.7912], ["Ga", "2a", 0, 0, 0], ["Ga", "8j", 0.0644, 0.369, 0.3495]], "relaxed_in": "r²SCAN", "starting_structure": "a calculated one from the Alexandria database"}, "ground_state": {"method": "r²SCAN", "program": "our DFT code", "energy_above_hull_meV_per_atom": 62, "magnetic_order": "none"}, "notes_on_the_results": {"notes": ["The remaining notes are on the crystal's structure and ground state.", "The crystal's relaxation moved far from the starting structure."]}, "run_times": {"this_property": ["Our DFT code, r²SCAN single point with Bader charges (11 atoms, 432 k-points): 28 s on 16 vCPUs (Intel Xeon)."]}}